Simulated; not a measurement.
{"formula": "La4FeAl", "space_group": "P-1", "property": "electric field gradients and quadrupole couplings", "method": {"name": "r²SCAN", "program": "dft", "known_error": "In our tests on 74 crystals, none a known magnet or with a U, 83 quadrupole couplings lay typically 10% from the measured ones, but small ones can be far off, and in four salts with nearly degenerate d orbitals Fe's Mössbauer splittings were mostly 1.6 to 3 times too large."}, "notes": ["The gradients are for atoms at rest. Vzz is the tensor's principal value of largest size. A coupling is the size of eQVzz/h, for the isotope's tabulated quadrupole moment Q (Stone, IAEA, INDC(NDS)-0833, 2021). A site's number counts its element's sites in the structure's order.", "The gradients are those of the magnetic state, whose order, uneven filling of the orbitals or slight distortion can give a site a gradient or an asymmetry that the structure's symmetry forbids. Where it makes a site's atoms differ, the largest is given. An NQR line leaves out the hyperfine field of that order, which would split it.", "The remaining notes are on the crystal's structure and ground state.", "r²SCAN puts the magnetic metals Cr, Fe and Co too low in energy beside many of their compounds, so one that has been made can seem unstable, most of all where that element is among its competing phases.", "r²SCAN can give a metal moments that are too large, or that the real one lacks, and can choose the wrong order."], "caution": "Some of these results are doubtful; see the notes after them.", "values": {"sites": {"La1": {"Vzz_1e21_V_per_m2": 12.9, "asymmetry": 0.43, "isotope": "139La", "quadrupole_coupling_size_MHz": 64.2, "highest_NQR_line_MHz": 13.5}, "La2": {"Vzz_1e21_V_per_m2": -10.0, "asymmetry": 0.45, "isotope": "139La", "quadrupole_coupling_size_MHz": 49.9, "highest_NQR_line_MHz": 10.5}, "La3": {"Vzz_1e21_V_per_m2": 9.65, "asymmetry": 0.76, "isotope": "139La", "quadrupole_coupling_size_MHz": 48.1, "highest_NQR_line_MHz": 9.67}, "La4": {"Vzz_1e21_V_per_m2": -13.2, "asymmetry": 0.75, "isotope": "139La", "quadrupole_coupling_size_MHz": 65.6, "highest_NQR_line_MHz": 13.2}, "Fe": {"Vzz_1e21_V_per_m2": 1.56, "asymmetry": 0.82}, "Al": {"Vzz_1e21_V_per_m2": -1.14, "asymmetry": 0.13, "Vzz_axis": "at 35° to its shortest bond (to La)", "isotope": "27Al", "quadrupole_coupling_size_MHz": 4.05, "highest_NQR_line_MHz": 1.21}}}, "structure": {"cell": {"a": 6.211, "b": 7.988, "c": 8.388, "alpha": 111.8, "beta": 101.09, "gamma": 102.09}, "sites": [["La", "2i", 0.0253, 0.4255, 0.2383], ["La", "2i", 0.1484, 0.8979, 0.2474], ["La", "2i", 0.3752, 0.3047, 0.623], ["La", "2i", 0.4037, 0.1811, 0.0493], ["Fe", "2i", 0.3061, 0.5006, 0.9993], ["Al", "2i", 0.2527, 0.8598, 0.6128]], "relaxed_in": "r²SCAN", "starting_structure": "a calculated one from the Alexandria database"}, "ground_state": {"method": "r²SCAN", "program": "dft", "energy_above_hull_meV_per_atom": 120, "magnetic_order": "antiferromagnetic"}, "notes_on_the_results": {"notes": ["By Löwdin's projections, Al's p orbital along the axis of Vzz holds 0.79 electrons, and the two across it 0.76 each on average. These counts move charge from anions to cations, so they compare only between sites with like neighbours, and to about 0.03 electron. In our tests an imbalance of under 0.2 electron followed the gradient poorly.", "At La1, La2, La3, La4 and Fe, a coarser mesh of k-points may change the gradient by up to a quarter, or by 0.04 × 10²¹ V/m² where it is small.", "Where the asymmetry is near 1, Vzz's sign and axis say little.", "The remaining notes are on the crystal's structure and ground state.", "The crystal's relaxation began in space group C2/c with 12 atoms in the primitive cell, and didn't keep that symmetry.", "Against the structure on which the magnetic orders were first compared, the lowest one's relaxation strains the crystal by up to 4.9% and shifts atoms by up to 0.43 Å."]}, "run_times": {"this_property": ["r²SCAN single point with electric field gradients, 2 runs (24 atoms, spin-polarised): 2.4 min (140 k-points) and 8.8 min (280 k-points) on 16 vCPUs (AMD EPYC).", "r²SCAN single point (24 atoms, 144 k-points, spin-polarised): 3.8 min on 16 vCPUs (AMD EPYC).", "Together these used 4.0 vCPU-hours."]}}